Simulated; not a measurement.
{"formula": "Al2Ge2O7", "space_group": "C2/m", "property": "elastic stiffness", "method": {"name": "r²SCAN, from the stresses under strains of about 1% with the atoms relaxed, at 0 K", "program": "dft", "known_error": "In our tests of r²SCAN on semiconductors and insulators without moments, the bulk modulus was typically 6% from the measured one (167 crystals), and the shear modulus 4%, mostly too high (57)."}, "notes": ["The constants are the independent ones, in Voigt's notation, with x along a and y in the plane of a and b.", "The first three moduli are a polycrystal's, as Hill's means of Reuss's and Voigt's bounds, and they give the sound speeds and the Debye temperature. The hydrostatic bulk modulus is a single crystal's, in the limit of zero pressure. The minimum conductivity is Cahill's estimate of what vibrations alone would carry in the same solid fully disordered, at high temperature, and isn't the crystal's.", "An elastically stable crystal can still have unstable vibrations.", "The remaining notes are on the crystal's structure and ground state.", "The gap in r²SCAN is typically 20 to 30% too narrow, by our tests."], "values": {"bulk_modulus_GPa": 186, "shear_modulus_GPa": 74.8, "young_modulus_GPa": 198, "poisson_ratio": 0.32, "elastically_stable": true, "elastic_constants_GPa": {"C11": 308, "C12": 163, "C13": 132, "C22": 250, "C23": 113, "C33": 313, "C44": 89.3, "C55": 73.5, "C66": 85.1, "C15": 40.0, "C25": -8.4, "C35": -26.4, "C46": -11.1}, "density_g_per_cm3": 4.4, "hydrostatic_bulk_modulus_GPa": 184, "bulk_modulus_bounds_GPa": [184, 187], "shear_modulus_bounds_GPa": [69.0, 80.5], "universal_anisotropy_index": 0.85, "bulk_over_shear_modulus": 2.49, "young_moduli_along_x_y_z_GPa": [153, 149, 225], "linear_compressibilities_along_x_y_z_per_TPa": [1.1, 2.45, 1.87], "longitudinal_sound_speed_km_per_s": 8.06, "transverse_sound_speed_km_per_s": 4.12, "mean_sound_speed_km_per_s": 4.62, "debye_temperature_K": 624, "minimum_lattice_thermal_conductivity_W_per_m_K": 1.9}, "structure": {"cell": {"a": 5.969, "b": 8.294, "c": 4.853, "beta": 102.15}, "sites": [["Al", "4g", 0, 0.3116, 0], ["Ge", "4i", 0.25, 0, 0.39], ["O", "2c", 0, 0, 0.5], ["O", "4i", 0.43, 0, 0.7416], ["O", "8j", 0.2336, 0.1797, 0.1958]], "relaxed_in": "r²SCAN", "starting_structure": "a calculated one from the Open Quantum Materials Database"}, "ground_state": {"method": "r²SCAN", "program": "dft", "energy_above_hull_meV_per_atom": 123, "magnetic_order": "none"}, "notes_on_the_results": {"notes": ["The remaining notes are on the crystal's structure and ground state.", "Another structure of this formula, a measured one (COD 1001676) in space group C2/c, lies 95 meV per atom below the crystal."]}, "run_times": {"this_property": ["r²SCAN relaxation in a fixed cell for the elastic constants, 9 runs (11 atoms, 160 k-points): from 7 s (3 steps) to 13 s (5 steps) on 16 vCPUs (AMD EPYC), summing to 92 s."]}}